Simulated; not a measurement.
{"formula": "KInS2", "space_group": "C2/c", "property": "relaxed structure and formation energy", "method": {"name": "r²SCAN+rVV10", "program": "dft", "known_error": "On compounds with a large volume per atom in our tests, it missed measured formation enthalpies by 0.06 eV per atom and volumes by 1.7% on average. Its competing phases and elements may have used any of our builds. Put on one zero, their energies agreed within 0.13 meV per atom in nine of ten, but about one magnetic run in fifty ended in another state."}, "notes": ["A learned potential took the relaxation's first steps, and DFT finished it. No distortion of lower symmetry was looked for, except any that an order of spins or orbitals brings, so the crystal may be unstable against one.", "The hull is built from a list of measured and predicted phases of these elements, in the same method. Most of those were relaxed by a learned potential and then loosely by DFT, which in a few left the potential's cell as it was.", "A label such as K1 counts that element's sites, in the structure's order.", "The formation energy is relative to bcc K, fcc In and orthorhombic S₈.", "The gap in r²SCAN+rVV10 is typically 20 to 30% too narrow, by our tests."], "values": {"formation_energy_eV_per_atom": -1.162, "energy_above_hull_meV_per_atom": 0, "cohesive_energy_eV_per_atom": 3.59, "band_gap_eV": 2.66, "gap_is_direct": true, "least_direct_gap_eV": 2.66, "density_g_per_cm3": 3.27, "volume_Å3_per_atom": 27.72, "magnetic_order": "none", "dimensions_of_bonding": 3, "is_polar": false, "nearest_neighbours_Å": {"In–S": 2.45, "K–S": 3.15}, "neighbours": {"K1": "7 S (6 at 3.15 to 3.30 and 1 at 3.86 Å) and 3 K (1 at 3.86, 1 at 3.88 and 1 at 3.91 Å) [1 more S at 4.15 Å]", "K2": "7 S at 3.18 to 3.78 Å [1 more S at 4.25 Å]", "In1 and In2": "4 S at 2.45 to 2.48 Å [InS₄ tetrahedron, angles 103 to 115°]", "S1, S2 and S5": "2 In at 2.46 to 2.48 Å (105 to 106° apart) and 4 K at 3.25 to 3.39 Å", "S3 and S4": "2 In at 2.45 to 2.46 Å (104 to 105° apart) and 3 K (2 at 3.15 to 3.19 and 1 at 3.78 to 3.86 Å)"}, "shortest_distances_of_other_pairs_Å": {"K–In": 3.84, "In–In": 3.86}, "lowest_mixture_of_other_formulas": [{"formula": "K4In2S5", "space_group": "P-1", "share_of_atoms": 0.55, "formation_energy_eV_per_atom": -1.23, "structure_is_by_analogy": true}, {"formula": "KIn3S5", "space_group": "P2/m", "share_of_atoms": 0.45, "formation_energy_eV_per_atom": -0.954, "structure_is_by_analogy": true}], "energy_above_that_mixture_meV_per_atom": -56}, "measured": ["Measured at an unlisted temperature: a = 11.003 Å, b = 10.995 Å, c = 15.021 Å and β = 100.60° (Eisenmann and Hofmann, Zeitschrift für Kristallographie 195, 318, 1991; COD 8104474). The relaxed volume is 0.7% smaller. In the measured cell, the relaxed fractional coordinates put every atom within 0.18 Å of its measured place.", "Measured: volume 27.91 Å³/atom (diffraction)."], "structure": {"cell": {"a": 10.991, "b": 10.99, "c": 14.999, "beta": 101.72}, "sites": [["K", "8f", 0.0412, 0.1966, 0.3819], ["K", "8f", 0.2089, 0.4506, 0.1195], ["In", "8f", 0.0992, 0.1827, 0.6549], ["In", "8f", 0.1497, 0.4309, 0.8479], ["S", "4e", 0, 0.4336, 0.25], ["S", "4e", 0, 0.9536, 0.25], ["S", "8f", 0.0443, 0.3146, 0.9494], ["S", "8f", 0.2008, 0.0627, 0.5522], ["S", "8f", 0.2387, 0.1959, 0.2447]], "relaxed_in": "r²SCAN+rVV10", "before_relaxation": {"source": "a measured one from the Crystallography Open Database", "space_group": "C2/c", "cell": {"a": 11.003, "b": 10.995, "c": 15.021, "beta": 100.6}, "sites": [["K", "8f", 0.0342, 0.1874, 0.384], ["K", "8f", 0.2168, 0.4382, 0.1165], ["In", "8f", 0.1004, 0.1885, 0.6552], ["In", "8f", 0.1478, 0.4361, 0.8448], ["S", "4e", 0, 0.4284, 0.25], ["S", "4e", 0, 0.9487, 0.25], ["S", "8f", 0.0485, 0.3129, 0.9464], ["S", "8f", 0.2017, 0.0643, 0.5557], ["S", "8f", 0.2403, 0.1879, 0.2494]]}}, "notes_on_the_results": {"notes": ["Through its 4 S, each In shares corners with 4 In (In–S–In 104 to 106°). That count leaves out K.", "Another structure of this formula, one built by analogy with a form of KInTe₂, in space group I4/mcm, lies 9 meV per atom above the crystal.", "The relaxed crystal is itself among the listed phases, one from the Materials Project, and the Materials Project or the COD lists a sample in its space group.", "No moments survive from a start with parallel spins.", "The band gap is direct, at Γ."]}, "run_times": {"relaxation_and_ground_state": ["The learned potential PET-MAD, first guess at the structure, which DFT may not use (32 atoms): 13 s on 4 vCPUs (AMD EPYC).", "r²SCAN+rVV10 single point, 2 runs (32 atoms): 10 s (12 k-points, spin-polarised) and 14 s (48 k-points) on 16 vCPUs (AMD EPYC).", "r²SCAN+rVV10 relaxation (32 atoms, 12 k-points, 6 steps): 34 s on 16 vCPUs (Intel Xeon).", "r²SCAN+rVV10 single point with band energies, 2 runs (32 atoms, 16 k-points): 14 s (bands at 5 k-points) and 28 s (bands at 51 k-points) on 16 vCPUs.", "Together these used 28 vCPU-minutes."]}}